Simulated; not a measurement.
{"formula": "AgP15", "space_group": "P-1", "property": "phonon spectrum", "method": {"name": "harmonic phonons by finite displacements in r²SCAN+rVV10", "program": "The DFT code for the forces and phonopy 4.13 for the interpolation, with our own scripts for the force constants and sums", "known_error": "In our tests of r²SCAN on insulators without moments, the highest optical frequency at Γ, without any longitudinal shift, was typically 1.3% from the measured one (91 crystals) and the entropy at 298 K 1.2% (62), with nine in ten within about 6 and 4%, but one soft polar mode was 30% too low."}, "notes": ["The force constants are from frozen waves at 8 distinct wavevectors, on a superlattice that is at least 13 Å across.", "The LO–TO splitting is from Born charges and ε∞ found by perturbation theory with r²SCAN.", "The sums over the modes are given whether or not the crystal survives to each temperature, and leave out anharmonicity and thermal expansion.", "An instability between the calculated wavevectors could be missed, as could a weak one to a uniform strain.", "The Debye temperature is that of a Debye spectrum with the same mean frequency, and can lie far from the usual one, which rests on the sound waves.", "The dispersion's lines are in the reciprocal axes of the conventional cell, and run from Γ up to the wave that doubles the primitive cell. A point with * is interpolated, which is least sure for the lowest branches, and can make a real mode imaginary. At ζ = 0 the longitudinal modes have their shift for that direction. Only the lowest and the highest modes are listed, and … stands for the rest.", "Wavevectors q are in the reciprocal axes of the conventional cell.", "The remaining notes are on the crystal's structure and ground state.", "The gap in r²SCAN+rVV10 is typically 20 to 30% too narrow, by our tests."], "values": {"has_imaginary_modes": false, "highest_frequency_cm-1": 475, "optical_frequencies_at_gamma_cm-1": [44, 54, 55, 64, 66, 69, 70, 75, 78, 87, 89, 94, 100, 108, 108, 115, 117, 122, 122, 124, 125, 130, 130, 163, 165, 186, 191, 219, 221, 221, 225, 244, 247, 254, 256, 264, 269, 271, 271, 276, 280, 281, 285, 293, 296, 297, 297, 301, 303, 339, 341, 362, 362, 363, 364, 370, 370, 375, 376, 387, 388, 391, 393, 396, 396, 398, 398, 402, 405, 412, 413, 416, 417, 424, 425, 433, 434, 442, 442, 443, 445, 448, 448, 455, 456, 457, 458, 459, 461, 465, 466, 474, 475], "frequencies_at_zone_boundary_cm-1": {"q = (0, 0, 1/2)": [31, 32, 40, 42, 42, 56, 65, 66, 68, 69, 73, 75, 77, 90, 96, 98, 110, 112, 115, 116, 120, 120, 124, 127, 127, 132, 163, 165, 187, 191, 217, 220, 221, 226, 244, 246, 255, 256, 267, 268, 269, 271, 279, 279, 281, 283, 292, 294, 297, 298, 301, 308, 339, 341, 362, 362, 363, 364, 369, 370, 374, 377, 387, 388, 391, 394, 396, 396, 398, 398, 403, 403, 412, 413, 416, 417, 424, 425, 433, 434, 441, 442, 443, 445, 447, 448, 455, 456, 457, 458, 460, 461, 464, 467, 475, 475], "q = (1/2, 1/2, 1/2)": [36, 40, 48, 52, 53, 60, 70, 70, 74, 74, 80, 82, 84, 91, 92, 94, 111, 112, 115, 118, 119, 121, 125, 126, 132, 137, 160, 162, 187, 188, 218, 220, 220, 229, 245, 247, 254, 256, 266, 267, 270, 270, 277, 278, 282, 284, 286, 286, 297, 297, 304, 312, 339, 341, 360, 360, 363, 364, 366, 368, 375, 377, 387, 390, 392, 393, 396, 396, 398, 398, 403, 405, 412, 413, 417, 417, 424, 424, 435, 436, 441, 442, 443, 444, 448, 449, 455, 456, 459, 459, 462, 462, 464, 467, 475, 475], "q = (0, 1/2, 0)": [40, 43, 46, 52, 59, 62, 63, 67, 71, 72, 74, 78, 79, 83, 87, 95, 97, 108, 131, 132, 135, 136, 141, 142, 152, 156, 166, 172, 186, 187, 213, 214, 220, 221, 230, 231, 239, 241, 261, 266, 273, 273, 277, 280, 281, 285, 289, 290, 295, 295, 302, 303, 340, 342, 363, 364, 366, 366, 367, 368, 373, 375, 388, 390, 393, 393, 399, 400, 402, 403, 405, 407, 414, 414, 425, 425, 426, 427, 439, 439, 440, 440, 442, 443, 445, 446, 449, 449, 452, 452, 456, 456, 459, 460, 462, 463], "q = (0, 1/2, 1/2)": [40, 47, 50, 50, 61, 62, 68, 69, 69, 72, 74, 79, 81, 84, 84, 88, 97, 107, 130, 133, 136, 136, 141, 141, 153, 154, 164, 174, 186, 188, 212, 214, 218, 222, 230, 231, 240, 241, 262, 263, 273, 273, 279, 280, 280, 284, 289, 291, 293, 296, 301, 305, 341, 341, 364, 364, 365, 366, 368, 368, 373, 375, 389, 390, 392, 393, 399, 400, 402, 403, 406, 406, 412, 416, 424, 426, 426, 427, 438, 438, 440, 441, 443, 444, 445, 445, 448, 449, 452, 452, 455, 457, 459, 459, 462, 463], "q = (1/2, 1/2, 0)": [40, 41, 44, 57, 61, 62, 65, 68, 72, 76, 80, 81, 82, 85, 91, 96, 111, 113, 116, 121, 121, 125, 126, 127, 129, 130, 160, 161, 187, 188, 217, 221, 222, 228, 244, 248, 255, 257, 264, 266, 269, 272, 276, 279, 280, 282, 285, 291, 294, 299, 303, 311, 340, 340, 359, 361, 363, 364, 366, 367, 376, 377, 388, 389, 392, 393, 396, 397, 397, 399, 404, 404, 410, 414, 417, 417, 423, 425, 435, 435, 442, 442, 443, 444, 448, 448, 456, 456, 459, 459, 461, 463, 465, 466, 475, 475], "q = (1/2, 0, 0)": [41, 47, 53, 55, 58, 66, 68, 68, 70, 76, 77, 80, 82, 85, 89, 95, 101, 109, 124, 126, 134, 136, 147, 148, 154, 158, 171, 173, 190, 191, 214, 214, 220, 220, 232, 232, 238, 240, 261, 267, 268, 269, 274, 277, 279, 284, 288, 290, 292, 296, 299, 312, 340, 340, 362, 362, 363, 364, 366, 366, 373, 374, 388, 392, 393, 393, 398, 400, 403, 403, 406, 406, 413, 413, 424, 425, 426, 426, 438, 439, 440, 441, 443, 445, 446, 447, 448, 450, 452, 453, 455, 457, 460, 460, 463, 464], "q = (1/2, 0, 1/2)": [41, 43, 52, 56, 57, 64, 65, 68, 69, 72, 77, 81, 83, 87, 90, 97, 104, 107, 124, 126, 135, 136, 147, 148, 154, 156, 172, 173, 190, 192, 212, 215, 218, 222, 231, 234, 238, 239, 263, 266, 268, 269, 274, 277, 283, 285, 286, 288, 293, 294, 301, 309, 340, 340, 362, 363, 364, 364, 366, 366, 373, 374, 388, 392, 392, 393, 399, 400, 402, 403, 407, 407, 412, 414, 425, 425, 426, 427, 437, 438, 442, 442, 443, 444, 446, 447, 449, 449, 452, 453, 455, 457, 460, 460, 463, 463]}, "dispersion_cm-1": {"(ζ, 0, 0)": {"ζ = 0": [0, 0, 0, 44, 54, 55, 64, 66, 69, 70, 75, 78, 87, 90, 94, 100, 108, "…", 461, 465, 466, 474, 475], "ζ = 1/4*": [27, 35, 44, 53, 58, 61, 62, 70, 75, 75, 77, 82, 87, 89, 93, "…", 458, 460, 461, 467, 468], "ζ = 1/2": [41, 47, 53, 55, 58, 66, 68, 68, 70, 76, 77, 80, 82, 85, 89, "…", 457, 460, 460, 463, 464]}, "(0, ζ, 0)": {"ζ = 0": [0, 0, 0, 44, 54, 55, 64, 66, 69, 70, 75, 78, 87, 89, 94, 100, 108, "…", 461, 465, 466, 474, 475], "ζ = 1/4*": [23, 30, 44, 52, 56, 59, 64, 68, 72, 74, 76, 83, 86, 86, 91, "…", 458, 460, 461, 467, 468], "ζ = 1/2": [40, 43, 46, 52, 59, 62, 63, 67, 71, 72, 74, 78, 79, 83, 87, "…", 456, 456, 459, 459, 462, 463]}, "(0, 0, ζ)": {"ζ = 0": [0, 0, 0, 44, 54, 55, 65, 66, 69, 70, 75, 78, 87, 90, 93, 100, 108, "…", 461, 465, 466, 474, 475], "ζ = 1/4*": [18, 22, 26, 42, 51, 56, 65, 66, 67, 70, 73, 78, 83, 90, 95, "…", 461, 464, 466, 474, 475], "ζ = 1/2": [31, 32, 40, 42, 42, 56, 65, 66, 68, 69, 73, 75, 77, 90, 96, "…", 461, 464, 467, 475, 475]}}, "density_of_states": {"bin_width_cm-1": 25, "percent_of_modes": [0, 3, 7, 7, 5, 5, 2, 3, 2, 5, 5, 8, 2, 2, 7, 8, 8, 10, 10, 0]}, "mean_frequency_cm-1": 282, "mean_frequency_by_element_cm-1": {"Ag": 74, "P": 296}, "debye_temperature_of_the_mean_frequency_K": 542, "widest_gap_cm-1": 27, "branch_groups": [{"branches": 52, "range_cm-1": [0, 312], "kinetic_energy_percent": {"P": 88, "Ag": 12}}, {"branches": 2, "range_cm-1": [339, 342], "kinetic_energy_percent": {"P": 100}}, {"branches": 8, "range_cm-1": [359, 377], "kinetic_energy_percent": {"P": 100}}, {"branches": 16, "range_cm-1": [386, 427], "kinetic_energy_percent": {"P": 100}}, {"branches": 18, "range_cm-1": [433, 475], "kinetic_energy_percent": {"P": 100}}], "zero_point_energy_meV_per_atom": 52.5, "vibrational_free_energy_meV_per_atom": {"50 K": 52, "100 K": 50, "200 K": 37, "298 K": 16, "600 K": -87, "1000 K": -280}, "vibrational_entropy_J_per_K_mol_atoms": {"50 K": 2.6, "100 K": 7.2, "200 K": 16.5, "298 K": 24.2, "600 K": 40.0, "1000 K": 52.4}, "isochoric_heat_capacity_J_per_K_mol_atoms": {"50 K": 4.4, "100 K": 9.5, "200 K": 17.4, "298 K": 20.9, "600 K": 23.8, "1000 K": 24.5}, "isochoric_specific_heat_at_298_K_J_per_g_K": 0.584, "mean_on_site_force_constant_N_per_m": {"Ag": 46, "P": 193}, "rms_displacement_along_one_axis_at_298_K_Å": {"Ag": 0.145, "P": 0.109}, "rms_displacement_along_one_axis_at_0_K_Å": {"Ag": 0.051, "P": 0.053}, "rms_displacement_by_axis_at_298_K_Å": {"Ag": {"a": 0.157, "b": 0.143, "c": 0.143}, "P": {"a": 0.111, "b": 0.102, "c": 0.118}}}, "structure": {"cell": {"a": 6.986, "b": 8.995, "c": 11.19, "alpha": 100.17, "beta": 99.13, "gamma": 106.04}, "sites": [["Ag", "2i", 0.1678, 0.2753, 0.5006], ["P", "2i", 0.0398, 0.8372, 0.3475], ["P", "2i", 0.0568, 0.4526, 0.2275], ["P", "2i", 0.1099, 0.2362, 0.8538], ["P", "2i", 0.1206, 0.6518, 0.6434], ["P", "2i", 0.1682, 0.8271, 0.0722], ["P", "2i", 0.1813, 0.4949, 0.9027], ["P", "2i", 0.1966, 0.0772, 0.1479], ["P", "2i", 0.2447, 0.6856, 0.3464], ["P", "2i", 0.2684, 0.0797, 0.3506], ["P", "2i", 0.2797, 0.8825, 0.7758], ["P", "2i", 0.3668, 0.5487, 0.6286], ["P", "2i", 0.4112, 0.7758, 0.2101], ["P", "2i", 0.4591, 0.5674, 0.8263], ["P", "2i", 0.449, 0.9979, 0.651], ["P", "2i", 0.4857, 0.177, 0.095]], "relaxed_in": "r²SCAN+rVV10", "starting_structure": "a calculated one from the Materials Project"}, "ground_state": {"method": "r²SCAN+rVV10", "program": "dft", "energy_above_hull_meV_per_atom": 6, "magnetic_order": "none"}, "notes_on_the_results": {"notes": ["The optical frequencies at Γ are without the shift of the longitudinal modes, which takes none above the highest.", "The zone's boundary is listed only where a wave doubles the cell. The softest mode there has 69% of its kinetic energy on P and 31% on Ag. Ag moves furthest."]}, "run_times": {"this_property": ["r²SCAN+rVV10 single point, 433 runs: from 13 s (32 atoms, 48 k-points) to 2.9 min (64 atoms, 24 k-points) on 16 vCPUs, summing to 5.7 h.", "r²SCAN DFPT permittivity and Born charges with their ground state (32 atoms, 48 k-points, further k-points of its own for the field's response): 3.0 min on 16 vCPUs (AMD EPYC).", "phonopy, phonon spectrum and thermal properties from given force constants (32 atoms): 40 s on 4 vCPUs (Intel Xeon).", "phonopy, phonon density of states from given force constants (32 atoms): 10 s on 4 vCPUs (Intel Xeon).", "phonopy, phonon dispersion from given force constants (32 atoms): 2 s on 4 vCPUs (Intel Xeon).", "Together these used 92 vCPU-hours."]}}